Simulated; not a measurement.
{"formula": "Sc20O19", "space_group": "I4/m", "property": "orbital make-up of the electronic states", "method": {"name": "r²SCAN, with Löwdin's projections of the states", "program": "our DFT code", "known_error": "In our tests on 61 crystals, our DFT code and VASP agreed within 0.05 eV on a centre and 1 point on a share nine times in ten, but another choice of orbitals often changes a share by 10 to 60% of itself, and typically moves a centre by 0.1 eV, or by 0.3 for an early metal's d and 0.7 for a metal's p."}, "notes": ["Our DFT code projects the states on free atoms' orbitals, made orthogonal by Löwdin's method, and our own script averages over energy, so counts and shares are approximate.", "A shell's centre is the mean energy of the middle 80% of its filled states, over all its element's atoms, and its marks are the means around their 10% and 90% points. Its count includes its share of the bonds, so a formally empty shell has one too.", "What a shell has below the lowest energy that is counted, as in the 2s bands of N, O and F, is left out, so its count can be short.", "Energies are from the Fermi level, and states are counted down to −12 eV. A shell may have gaps between its marks, so its centre is a mean and needn't be a level. Weight in a distant band can pull a mark far out, and the centre too.", "Densities of states are of both spins, and are converged to about 5%, except beside narrow peaks and in dips. Those at the Fermi level are averaged over about 0.1 eV, so beside a steep edge they take in its tail.", "The rest of the states lies in shells that aren't named, such as most elements' outer s, or in no orbital, as between the atoms. Most metals' empty p shells aren't projected on, so their neighbours' counts and shares take in part of that weight.", "The d shell of Sc is wide enough to take in part of the neighbours' states, so its weight in the filled states and at the Fermi level can be too high."], "values": {"filled_shells": {"Sc 3d": {"electrons_per_atom": 1.7, "centre_eV": -3.71, "lower_mark_eV": -8.1, "upper_mark_eV": -0.3}, "O 2p": {"electrons_per_atom": 5.0, "centre_eV": -7.35, "lower_mark_eV": -8.4, "upper_mark_eV": -6.5}}, "states_at_the_fermi_level_per_eV_per_atom": 0.41, "mean_states_per_eV_per_atom_in_ranges_from_the_fermi_level": {"−1.5 to 0 eV": 0.29, "−0.3 to 0 eV": 0.37, "0 to 0.3 eV": 0.46, "0 to 1.5 eV": 0.55}, "shares_at_the_fermi_level_percent": {"Sc 3d": 89, "O 2p": 8, "the rest": 4}, "states_at_the_fermi_level_per_eV_per_atom_of_its_element": {"Sc 3d": 0.71, "O 2p": 0.064}}, "structure": {"cell": {"a": 9.954, "c": 8.896}, "sites": [["Sc", "4c", 0, 0.5, 0], ["Sc", "4e", 0, 0, 0.253], ["Sc", "8h", 0.1017, 0.1978, 0], ["Sc", "8h", 0.3025, 0.6003, 0], ["Sc", "16i", 0.0985, 0.7056, 0.2526], ["O", "2a", 0, 0, 0], ["O", "4d", 0, 0.5, 0.25], ["O", "8h", 0.098, 0.6993, 0], ["O", "8h", 0.1943, 0.3988, 0], ["O", "16i", 0.1019, 0.2057, 0.2462]], "relaxed_in": "r²SCAN", "starting_structure": "a calculated one from the Materials Project"}, "ground_state": {"method": "r²SCAN", "program": "our DFT code", "energy_above_hull_meV_per_atom": 86, "magnetic_order": "none"}, "notes_on_the_results": {"notes": ["Within 1.5 eV of the Fermi level the density of states, per eV and atom and averaged over about 0.1 eV, is highest (0.70) at the upper end of that range. Within 1.5 eV of the Fermi level it is lowest (0.16) at the lower end of that range."]}, "run_times": {"this_property": ["Our DFT code, r²SCAN single point with density of states (39 atoms, 6×6×6 k-mesh, 10×10×10 k-mesh for the density of states): 2.5 min on 16 vCPUs (AMD EPYC)."]}}